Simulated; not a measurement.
{"formula": "LaTaIr2Al", "space_group": "I-4m2", "property": "electric field gradients and quadrupole couplings", "method": {"name": "r²SCAN", "program": "dft", "known_error": "These runs use's own PAW data, which differ from the ground state's."}, "notes": ["The gradients are for atoms at rest. Vzz is the tensor's principal value of largest size. A coupling is the size of eQVzz/h, for the isotope's tabulated quadrupole moment Q (Stone, IAEA, INDC(NDS)-0833, 2021).", "Spin–orbit coupling is left out, which can move the gradients at and beside Ta and Ir. In our tests it moved some heavy elements' by next to nothing, and Bi's in Bi₂Se₃ by over half."], "caution": "Some of these results are doubtful; see the notes after them.", "values": {"sites": {"La": {"Vzz_1e21_V_per_m2": 10.2, "asymmetry": 0.0, "isotope": "139La", "quadrupole_coupling_size_MHz": 50.8, "highest_NQR_line_MHz": 10.9}, "Ta": {"Vzz_1e21_V_per_m2": 10.9, "asymmetry": 0.0, "isotope": "181Ta", "quadrupole_coupling_size_MHz": 834, "highest_NQR_line_MHz": 179}, "Ir": {"Vzz_1e21_V_per_m2": -22.4, "asymmetry": 0.98, "isotope": "191Ir", "quadrupole_coupling_size_MHz": 442, "highest_NQR_line_MHz": 254}, "Al": {"Vzz_1e21_V_per_m2": 0.54, "asymmetry": 0.0, "isotope": "27Al", "quadrupole_coupling_size_MHz": 1.91, "highest_NQR_line_MHz": 0.573}}}, "structure": {"cell": {"a": 4.198, "c": 11.322}, "sites": [["La", "2a", 0, 0, 0], ["Ta", "2c", 0, 0.5, 0.25], ["Ir", "4e", 0, 0, 0.3828], ["Al", "2d", 0, 0.5, 0.75]], "relaxed_in": "r²SCAN", "starting_structure": "a calculated one from the Alexandria database"}, "ground_state": {"method": "r²SCAN", "program": "dft", "energy_above_hull_meV_per_atom": 13, "magnetic_order": "none"}, "notes_on_the_results": {"notes": ["By Löwdin's projections in the DFT code, Ir's d orbitals hold 8.00 electrons, and dxy + dx²−y² − (dxz + dyz)/2 − dz² is +0.12, with z along the axis of Vzz. These counts move charge from anions to cations, so they compare only between sites with like neighbours, and to about 0.03 electron. A positive imbalance makes Vzz more positive, but uneven p orbitals, which aren't counted, often outweigh it.", "The gradient at Ir is less sure than the known error says.", "At La, Ta and Al, a coarser mesh of k-points may change the gradient by up to a quarter, or by 0.04 × 10²¹ V/m² where it is small.", "Where the asymmetry is near 1, Vzz's sign and axis say little.", "The remaining notes are on the crystal's structure and ground state.", "Spin–orbit coupling takes the ground state's density of states at the Fermi level from 1.20 to 0.93 per eV per atom. So large a change may come from a sharp peak, and is then unreliable."]}, "run_times": {"this_property": ["r²SCAN single point with electric field gradients (5 atoms, 4,000 k-points): 2.0 min on 4 vCPUs (Intel Xeon).", "r²SCAN single point with electric field gradients on a coarser k-mesh as a check (5 atoms, 1,944 k-points): 53 s on 4 vCPUs (Intel Xeon).", "r²SCAN single point (5 atoms, 864 k-points): 14 s on 4 vCPUs (AMD EPYC).", "Together these used 13 vCPU-minutes."]}}